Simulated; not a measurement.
{"property": "capture of carriers at a defect's level", "host": "crystalline InGaZnO₄, with Ga and Zn ordered in rows", "formula": "InGaZnO4", "space_group": "P2/m", "defect": "an interstitial Ga", "symbol": "Ga_i", "level": "(+2/+1)", "method": "Every value is calculated by DFT, and not measured, in our plane-wave PAW DFT code. Each is under its method's name: the screened hybrid HSE06; DD-r²SCAN, which is r²SCAN with a share of 1/ε∞ = 0.247 of unscreened exact exchange; the middle-range hybrid HISS; or plain r²SCAN, whose gap is too narrow. The cell has 168 sites, on r²SCAN's lattice, with one mean-value k-point and smooth cutoffs centred on 510 eV (HSE06 and HISS) and 540 eV (DD-r²SCAN and r²SCAN). Each charge's start came from a search of many sites, shapes and spins in r²SCAN and HSE06. HSE06 relaxed those starts. To find two states that a downhill path joins, one charge's structure is then given the other charge and relaxed. Each method relaxed both states at those spins, and followed each along the line through the minima, with closed shells kept unpolarised. Lower electronic states were searched for at both minima's structures, and not at the other points. The points take a looser SCF tolerance than the default, which moved a test's energy by under 0.2 meV. Where the carrier leaves its orbital on the defect, the difference of the two curves is extended as a straight line. Levels have Kumagai and Oba's correction (Phys. Rev. B 89, 195205), and count from that method's own band edges. The ions beyond the cell are added, as a second vibration that a point charge displaces, to the relaxation energies, Huang–Rhys factors, light, barriers and cross-sections. Cross-sections follow Alkauskas, Yan and Van de Walle (Phys. Rev. B 90, 075202), on each method's anharmonic curves. All take HSE06's electron–phonon coupling with the bands within 26 meV of the edge, uncorrected for the cell's charge, and a point charge's Sommerfeld factor at HSE06's harmonic mean mass. That analysis is by our own code. There is no spin–orbit coupling, dispersion term, vibrational entropy or narrowing of the gap by vibrations.", "lab_check": {"result": "This kind missed most of the marks that were set before it was compared with measurements. Only its levels passed. The figures are HSE06's, mostly for Si, Ge and GaN, and no gate oxide or silicon nitride was checked.", "levels": "Passed in HSE06 and DD-r²SCAN, and missed in the other two. 55 of 57 were found, and missed by 0.13 eV on average (10% of the gap), and by up to 0.67. DD-r²SCAN's missed by 0.13, HISS's by 0.18 and r²SCAN's by 0.28. Differences within a host missed by 0.14 eV, which is 90% of their mean size, though those over 0.2 eV had the right sign in 93% of pairs. The only three in oxides (Ga₂O₃ and ZnO) were all about 0.4 eV too shallow (34 to 71% of their depth). HSE06's gaps of GaN and AlN are 8% too narrow, and the other hybrids' 5 to 16% too wide. Oxides' gaps may be further off.", "relaxation_energies": "Missed. 20 were too large by 0.17 eV on average (53% of the measured mean), as an offset and not a factor, and the other hybrids' were larger still. In GaN about 0.07 eV of that comes from how the measured ones are defined. Changes within a host were good to 28%, and those over 0.1 eV had the right sign in 96% of pairs. Ten phonon energies were 37% too low, largely as they leave out the ions beyond the cell.", "light": "Missed. All 16 energies were too low, by 0.45 eV on average (17%; DD-r²SCAN's missed by 12% and HISS's by 11%) and by up to 1.3 in ZnO, though changes over 0.2 eV within a host all had the right sign. Ten widths in GaN were within 11% on average, but their order was unreliable.", "cross_sections": "Missed badly. 30 of 44 got a value. The 16 that release under three times their relaxation energy were off by a median factor of 10, and by up to 10⁵. The other 14 were off by a median factor of about 6,000, and by up to 10¹⁰ or more, nearly all too low, as were all 7 at attractive centres.", "barriers": "Missed. The cross-sections' own had a value for only 11, which missed by 0.02 eV on average, or as much as their size. Of the 16 classical barriers on the curves, 8 were under 0.1 eV, and the rest were 0.12 to 2.3 eV. So a high barrier or a small cross-section here doesn't show that the real capture is slow."}, "known_error": "A random sample, of 69 levels of 25 defects, was repeated in HSE06 in a cell about twice as large, at one k-point. In gaps over 2 eV the levels moved by 0.3% of the gap on average, the relaxation energies by 1.5% of their mean and the barriers by 5% of theirs. In narrower gaps those were 1.3%, 7% and 27%, the last mostly in a few cases. Cross-sections typically moved under twofold, but at worst by over 10⁵ (in Ge). By the later, fuller set of those repeats, about one in nine distances between the minima, and one in seven Huang–Rhys factors, moved by 10% or more. Searching 26 crossings in all coordinates changed their barriers by about 20% of their mean, and lowered 5 by over 0.1 eV. In a small cell, VASP's HSE06 repeated 172 sums of the two relaxation energies to 0.3% of their mean in the wider gaps, and to 0.5% in the narrower. In one more it ended in another electronic state, and was 55% higher. A barrier that rests on an extended curve is rough. Searching 47 defects again, with three times the random moves, found a state that was over 0.1 eV lower at 5 of their 154 stable charges (3%), all in oxides.", "definitions": "Q is the mass-weighted distance along the straight line from the higher charge's minimum (x = 0) to the lower's (x = 1). A charge's relaxation energy is its energy at the other's structure above its own minimum. Its phonon energy is from the cell's curvature along Q about that minimum, and its Huang–Rhys factor counts the phonons in its relaxation. A barrier on the curves is the least classical energy at which the two states meet, with the carrier at its band's edge. Tunnelling or a crossing off the line can make a real activation energy far lower, and a repulsive centre's field adds to it. Marcus's is (released − λ)²/4λ, for the mean relaxation energy λ, where the two are within twofold. A capture is inverted if it releases more than the final charge's relaxation energy. Light's energies are vertical ones, between the level and that band's edge. They're given where they lie in the gap and both charges keep the carrier on the defect, and don't show that it glows. A width is at half height, for a Gaussian. It takes one vibration along the line for all those in the cell, and so is narrower than they would give wherever soft and stiff ones both take part. A cross-section is for direct capture by many phonons alone, into one final structure, and is the coefficient over √(3kT/m), with the density-of-states mass. It leaves out capture through excited or hydrogen-like states, other vibrations, Auger capture and light, so a real one can be far larger. The carrier is taken to be in its band, though many oxides trap holes by themselves. A host's atom between the sites, with an empty site beside it, has sometimes just swung aside by about 1 Å, with its bonds whole. A small v is a vacancy.", "notes_with_values_in_HSE06_unless_they_name_another_method": ["Some of these results are doubtful; see the notes after them."], "band_gap_eV": {"HSE06": 3.02, "DD-r²SCAN": 4.08, "HISS": 4.04, "r²SCAN": 1.79}, "level_above_valence_band_eV": {"HSE06": 2.71, "DD-r²SCAN": 3.37, "HISS": 3.37, "r²SCAN": 1.75}, "distance_between_the_minima_u½Å": {"HSE06": 1.72, "DD-r²SCAN": 1.76, "HISS": 1.89, "r²SCAN": 1.53}, "longest_move_of_an_atom_Å": {"HSE06": 0.13, "DD-r²SCAN": 0.13, "HISS": 0.15, "r²SCAN": 0.11}, "part_of_each_relaxation_energy_from_ions_beyond_the_cell_eV": 0.26, "states": [{"charge": 2, "net_spin_μB": 1, "structure_in_HSE06": "One In lies between the sites, with 4 O at 2.07 to 2.12 Å, 2 Ga at 2.47 to 2.92 Å and 2 Zn at 2.89 Å. One Ga lies between the sites, with 4 O at 1.85 to 1.93 Å and 1 In at 2.47 Å. A 6-fold site of In is empty, 1.17 Å from the In and 1.31 Å from the Ga. Those two atoms are 2.47 Å apart.", "relaxation_energy_eV": {"HSE06": 0.87, "DD-r²SCAN": 0.99, "HISS": 1.14, "r²SCAN": 0.64}, "phonon_energy_meV": {"HSE06": 39, "DD-r²SCAN": 44, "HISS": 45, "r²SCAN": 32}, "Huang_Rhys_factor": {"HSE06": 19.0, "DD-r²SCAN": 20.0, "HISS": 23.0, "r²SCAN": 15.0}}, {"charge": 1, "net_spin_μB": 0, "structure_in_HSE06": "One In lies between the sites, with 4 O at 2.07 to 2.21 Å, 2 Ga at 2.38 to 2.94 Å and 2 Zn at 2.89 Å. One Ga lies between the sites, with 4 O at 1.87 to 2.05 Å and 1 In at 2.38 Å. A 6-fold site of In is empty, 1.16 Å from the In and 1.22 Å from the Ga. Those two atoms are 2.38 Å apart.", "relaxation_is_a_rough_one_from_an_extended_curve_in": "HSE06 and r²SCAN", "relaxation_energy_eV": {"HSE06": 0.61, "DD-r²SCAN": 0.71, "HISS": 0.85, "r²SCAN": 0.43}, "phonon_energy_meV": {"HSE06": 37, "DD-r²SCAN": 40, "HISS": 42, "r²SCAN": 29}, "Huang_Rhys_factor": {"HSE06": 13.0, "DD-r²SCAN": 15.0, "HISS": 18.0, "r²SCAN": 9.7}}], "electron_capture": {"reaction": "Ga_i(+2) + e⁻ → Ga_i(+1)", "centre": "attractive", "energy_released_eV": {"HSE06": 0.31, "DD-r²SCAN": 0.72, "HISS": 0.68, "r²SCAN": 0.04}, "barrier_rests_on_an_extended_curve_in": "HSE06", "barrier_on_the_curves_eV": {"HSE06": 0.05, "DD-r²SCAN": 0.0, "HISS": 0.01}, "Marcus's_barrier_eV": {"HSE06": 0.06, "DD-r²SCAN": 0.01, "HISS": 0.02, "r²SCAN": 0.11}, "absorbed_light_that_frees_the_carrier_eV": {"HSE06": 1.18, "DD-r²SCAN": 1.71, "HISS": 1.81, "r²SCAN": 0.68}, "doubts_on_the_cross_section": "A value over 1.7e-13 cm² passes what s-wave scattering allows at 300 K, so it only shows that the capture is very fast.", "direct_multiphonon_cross_section_at_300_K_cm²": {"HSE06": 1.5e-12, "DD-r²SCAN": 9.1e-12, "HISS": 6e-12, "r²SCAN": 1.4e-13}, "its_range_among_the_hybrids_in_decades": 0.8, "in_HSE06": {"coupling_eV_per_u½Å": 0.35, "coupling_taken_at": "Ga_i(+1)", "Sommerfeld_factor_at_300_K": 14.0, "coefficient_at_300_K_cm³_per_s": 3.6e-05, "cross_section_cm²": {"150 K": 2.5e-12, "450 K": 1.2e-12}, "its_activation_energy_near_300_K_eV": -0.02}}, "hole_capture": {"reaction": "Ga_i(+1) + h⁺ → Ga_i(+2)", "centre": "repulsive", "energy_released_eV": {"HSE06": 2.71, "DD-r²SCAN": 3.37, "HISS": 3.37, "r²SCAN": 1.75}, "Marcus's_barrier_eV": {"HSE06": 1.32, "DD-r²SCAN": 1.86, "HISS": 1.42, "r²SCAN": 0.68}, "emitted_light_eV": {"HSE06": 1.84, "DD-r²SCAN": 2.37, "HISS": 2.23, "r²SCAN": 1.11}, "its_width_at_0_K_eV": {"HSE06": 0.52, "DD-r²SCAN": 0.55, "HISS": 0.57, "r²SCAN": 0.46}, "absorbed_light_that_frees_the_carrier_eV": {"DD-r²SCAN": 4.08}, "doubts_on_the_cross_section": "In HSE06 the capture releases over three times its relaxation energy, where one vibration gives far too little, and other routes usually take over. The coupling along the line is very weak, as it is where symmetry forbids it, so other vibrations, or a band just past the edge, may carry the capture.", "direct_multiphonon_cross_section_at_300_K_cm²": {"HSE06": "under 1e-24", "DD-r²SCAN": "under 1e-24", "HISS": "under 1e-24", "r²SCAN": "under 1e-24"}, "in_HSE06": {"coupling_eV_per_u½Å": 0.0007, "coupling_taken_at": "Ga_i(+1)", "Sommerfeld_factor_at_300_K": 0.00055}}, "agreement_between_methods": {"the_level_lies": {"in the gap's upper half": "HSE06, DD-r²SCAN, HISS and r²SCAN"}, "the_lower_barrier_on_the_curves_is": {"the electron's": "HSE06, DD-r²SCAN, HISS and r²SCAN"}, "the_electron's_capture_is": {"not inverted": "HSE06, HISS and r²SCAN", "inverted": "DD-r²SCAN"}, "the_hole's_capture_is": {"inverted": "HSE06, DD-r²SCAN, HISS and r²SCAN"}, "range_of_λ_among_the_hybrids_as_percent_of_its_mean": 29}, "atoms_in_HSE06": {"orbital_that_takes_the_carrier": "By Löwdin's projections at x = 0.5 and one k-point, which can make like atoms differ, it has 18% on In1 (mostly s), 14% on Ga1 (mostly s), 7% on O3 (mostly p), 7% on O2 (mostly p), 7% on O7 (mostly p) and 7% on O6 (mostly p), and 8% on the half of the atoms that is furthest from the defect.", "bonds_and_near_distances_that_change_most_Å_from_+2_to_+1": ["O4–Ga1 1.928 → 2.045", "In1–Ga1 2.475 → 2.375", "O3–Ga1 1.912 → 2.008", "O2–Ga1 1.910 → 2.005", "In1–O8 2.115 → 2.205", "In1–O7 2.103 → 2.186"], "columns": "atom | place at x = 0, in Å from the defect's middle | move to x = 1, in Å | moments at x = 0 and 1, in μB | Bader charges likewise", "nearest_atoms": ["In1 | -0.01 0.00 -1.21 | 0.02 0.01 0.01 | 0.22 0.00 | 1.56 1.33", "Ga1 | 0.01 0.00 1.26 | -0.01 0.00 -0.09 | 0.14 0.00 | 1.68 1.48", "O1 | 0.08 0.04 3.11 | 0.00 0.01 -0.07 | 0.00 0.00 | -1.36 -1.36", "O2 | -0.01 -1.90 1.05 | 0.00 -0.11 0.05 | 0.08 0.00 | -1.31 -1.32", "O3 | -1.65 0.93 1.05 | -0.10 0.06 0.05 | 0.08 0.00 | -1.31 -1.33", "O4 | 1.67 0.97 1.17 | 0.09 0.05 0.04 | 0.07 0.00 | -1.33 -1.34", "O5 | -0.10 -0.05 -3.28 | 0.00 0.00 0.01 | 0.00 0.00 | -1.35 -1.35", "O6 | 0.01 2.10 -1.20 | 0.00 0.09 -0.04 | 0.07 0.00 | -1.29 -1.31", "O7 | 1.82 -1.04 -1.20 | 0.08 -0.05 -0.04 | 0.08 0.00 | -1.29 -1.31", "O8 | -1.83 -1.06 -1.30 | -0.05 -0.03 -0.03 | 0.06 0.00 | -1.31 -1.33", "Zn1 | -1.77 1.02 3.13 | 0.00 0.00 -0.01 | 0.01 0.00 | 1.35 1.35", "Zn2 | 0.00 -2.05 3.13 | 0.00 0.01 -0.02 | 0.01 0.00 | 1.35 1.35", "Ga2 | 1.75 1.01 3.19 | 0.00 0.00 -0.03 | 0.01 0.00 | 1.99 1.99"]}, "curves_in_HSE06": {"columns": "x | Q in u½Å | the cell's energy in eV above its own minimum, of Ga_i(+2) | of Ga_i(+1). Brackets mark a point that the curve leaves out, as one charge's electrons are changing their state there or before it, and a dash one that wasn't obtained.", "points": ["-2.50 | -4.29 | 2.611 | –", "-2.22 | -3.82 | 1.892 | –", "-1.26 | -2.17 | 0.473 | (0.985)", "-0.49 | -0.85 | 0.104 | (0.541)", "0.00 | 0.00 | 0.000 | (0.314)", "0.25 | 0.43 | 0.035 | 0.200", "0.50 | 0.86 | 0.147 | 0.100", "0.75 | 1.29 | 0.338 | 0.028", "1.00 | 1.72 | 0.610 | 0.000", "1.58 | 2.71 | 1.540 | 0.179", "2.05 | 3.52 | 2.570 | 0.615", "2.56 | 4.39 | 3.941 | 1.401", "3.10 | 5.32 | (5.524) | 2.595"]}, "host_crystal": {"primitive_cell_Å": ["6.6346 0.0248 0.0275", "-1.6479 2.8543 0.0000", "1.6985 0.9806 8.6074"], "supercell_matrix": [[-2, -3, 1], [0, 3, -1], [-1, -3, -1]], "nearest_image_Å": 13.2, "means_over_directions_in_r²SCAN": {"optical_permittivity": 4.05, "static_permittivity": 11.9, "mean_longitudinal_optical_phonon_meV": 70}, "masses_of_one_band_and_valley_in_HSE06": {"electron": {"density_of_states": 0.25, "harmonic_mean": 0.25}, "hole": {"density_of_states": 2.1, "harmonic_mean": 1.7}}}, "notes_on_the_results": {"notes_with_values_in_HSE06_unless_they_name_another_method": ["Ga_i(+2) is never the lowest charge (a negative U), by at least 0.03 eV: +3 and +1 are equal at 2.63 eV from the valence band's edge.", "This Ga_i(+1) lies 0.11 eV above the lowest that was found at that charge, and so is metastable. The level between the two charges' lowest states is at 2.60 eV from the valence band's edge.", "The search for starts, in HSE06 or r²SCAN, met a state a little under its own lowest Ga_i(+1), at this charge or another, in which the host had rearranged further or another defect had formed. That state wasn't taken as a start."]}, "run_times": ["HSE06 relaxation and search for lower electronic states in our DFT code, 4 runs (169 atoms): 21 to 26 s each on one H100.", "HSE06 in our DFT code: both charges' relaxations, the points of both curves, and the searches for lower electronic states (169 atoms): 190 s on one H100.", "HSE06 relaxation of the perfect supercell, and band edges in the primitive cell, in our DFT code (168 atoms): 20 s on one H200.", "HSE06 electron–phonon couplings with the band edges in our DFT code (169 atoms): 155 s on one H100.", "DD-r²SCAN in our DFT code: both charges' relaxations, the points of both curves, and the searches for lower electronic states (169 atoms): 239 s on one H100.", "DD-r²SCAN relaxation of the perfect supercell, and band edges in the primitive cell, in our DFT code (168 atoms): 27 s on one H200.", "HISS in our DFT code: both charges' relaxations, the points of both curves, and the searches for lower electronic states (169 atoms): 239 s on one H100.", "HISS relaxation of the perfect supercell, and band edges in the primitive cell, in our DFT code (168 atoms): 41 s on one H200.", "r²SCAN in our DFT code: both charges' relaxations, the points of both curves, and the searches for lower electronic states (169 atoms): 1,051 s on 32 vCPUs (AMD EPYC 9755).", "r²SCAN relaxation of the perfect supercell, and band edges in the primitive cell, in our DFT code (168 atoms): 18 s on 32 vCPUs (AMD EPYC)."]}